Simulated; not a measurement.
{"formula": "Ag2PdRuF8", "space_group": "P-1", "property": "orbital make-up of the electronic states", "method": {"name": "r²SCAN, with Löwdin's projections of the states", "program": "our DFT code", "known_error": "In our tests on 61 crystals, our DFT code and VASP agreed within 0.05 eV on a centre and 1 point on a share nine times in ten, but another choice of orbitals often changes a share by 10 to 60% of itself, and typically moves a centre by 0.1 eV, or by 0.3 for an early metal's d and 0.7 for a metal's p."}, "notes": ["Our DFT code projects the states on free atoms' orbitals, made orthogonal by Löwdin's method, and our own script averages over energy, so counts and shares are approximate.", "A shell's centre is the mean energy of the middle 80% of its filled states, over all its element's atoms, and its marks are the means around their 10% and 90% points. Its count includes its share of the bonds, so a formally empty shell has one too.", "What a shell has below the lowest energy that is counted, as in the 2s bands of N, O and F, is left out, so its count can be short.", "Energies are from the valence-band top, and states are counted down to −12 eV. A shell may have gaps between its marks, so its centre is a mean and needn't be a level. Weight in a distant band can pull a mark far out, and the centre too.", "The shares of the highest filled and the lowest empty state are means over any states that are degenerate with them. Those within 0.3 eV can differ, since a flatter band nearby can outweigh that state.", "The rest of the states lies in shells that aren't named, such as most elements' outer s, or in no orbital, as between the atoms. Most metals' empty p shells aren't projected on, so their neighbours' counts and shares take in part of that weight.", "The remaining notes are on the crystal's structure and ground state.", "r²SCAN can choose the wrong magnetic order, or give one to a crystal that really has none."], "caution": "The crystal's structure or ground state is in some doubt; see the notes after the results.", "values": {"filled_shells": {"Ag 4d": {"electrons_per_atom": 9.9, "centre_eV": -1.18, "lower_mark_eV": -2.6, "upper_mark_eV": -0.6}, "Pd 4d": {"electrons_per_atom": 8.5, "centre_eV": -1.35, "lower_mark_eV": -5.6, "upper_mark_eV": -0.3}, "Ru 4d": {"electrons_per_atom": 5.6, "centre_eV": -3.82, "lower_mark_eV": -7.4, "upper_mark_eV": -0.3}, "F 2p": {"electrons_per_atom": 5.6, "centre_eV": -4.87, "lower_mark_eV": -6.8, "upper_mark_eV": -2.6}}, "shares_within_0.3_eV_of_the_valence_band_top_percent": {"Ag 4d": 28, "Ru 4d": 24, "F 2p": 24, "Pd 4d": 21, "the rest": 3}, "shares_within_0.3_eV_of_the_conduction_band_bottom_percent": {"Ru 4d": 71, "F 2p": 23, "Ag 4d": 2, "Pd 4d": 1, "the rest": 3}, "shares_of_the_highest_filled_state_percent": {"Ru 4d": 30, "Ag 4d": 26, "F 2p": 24, "Pd 4d": 16, "the rest": 3}, "shares_of_the_lowest_empty_state_percent": {"Ru 4d": 73, "F 2p": 22, "Ag 4d": 2, "Pd 4d": 1, "the rest": 2}}, "structure": {"cell": {"a": 4.75, "b": 5.235, "c": 7.03, "alpha": 87.22, "beta": 90.59, "gamma": 87.19}, "sites": [["Ag", "2i", 0.4451, 0.5186, 0.7444], ["Pd", "1a", 0, 0, 0], ["Ru", "1b", 0, 0, 0.5], ["F", "2i", 0.148, 0.1227, 0.7407], ["F", "2i", 0.1112, 0.2962, 0.3497], ["F", "2i", 0.3007, 0.7296, 1.0144], ["F", "2i", 0.3385, 0.8036, 0.4614]], "relaxed_in": "r²SCAN", "starting_structure": "a calculated one from the Alexandria database"}, "ground_state": {"method": "r²SCAN", "program": "our DFT code", "energy_above_hull_meV_per_atom": 36, "magnetic_order": "antiferromagnetic"}, "notes_on_the_results": {"notes": ["The remaining notes are on the crystal's structure and ground state.", "Without a U, the gap in r²SCAN of a compound with moments on an open d shell can be several times too narrow.", "The ground state leaves out spin–orbit coupling, which is strong on Ru, and can change or remove the moments, and with them the order and any gap."]}, "run_times": {"this_property": ["Our DFT code, r²SCAN single point with density of states (24 atoms, 96 k-points, 539-point k-mesh for the density of states, spin-polarised): 2.3 min on 16 vCPUs (AMD EPYC)."]}}